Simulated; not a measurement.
{"formula": "K2Hg2(SO3)Cl4", "space_group": "P2_1/m", "property": "spin–orbit splittings at the band edges", "method": {"name": "r²SCAN with spin–orbit coupling", "program": "dft", "known_error": "In our tests on 11 semiconductors with no atom heavier than tellurium, r²SCAN's split-off energies were typically 5% under the measured ones (in Carrier and Wei, arXiv:cond-mat/0403409), while its gaps are usually too narrow, and its spin splittings have had only one test against measurement (Sakano et al., arXiv:1205.3005)."}, "notes": ["The bands, and so the gap, were made self-consistent with spin–orbit coupling, with no atom moved.", "The crystal has an inversion, which with time reversal keeps every level twofold, so no band's spins are split.", "Coordinates of k are in the reciprocal axes of the conventional cell.", "The remaining notes are on the crystal's structure and ground state.", "The gap in r²SCAN is typically 20 to 30% too narrow, by our tests."], "values": {"r²SCAN_gap_without_the_coupling_eV": 2.7, "r²SCAN_gap_with_the_coupling_eV": 2.7, "valence_top_at": "near k = (0.48, 0.48, −0.52)", "conduction_bottom_at": "zone-boundary point k = (0, 0, 0.5)", "valence_spin_splitting_meV": 0, "valence_spin_splitting_coefficient_α_eV_Å": 0, "conduction_spin_splitting_meV": 0, "conduction_spin_splitting_coefficient_α_eV_Å": 0}, "structure": {"cell": {"a": 9.612, "b": 5.997, "c": 10.253, "beta": 110.57}, "sites": [["K", "2e", 0.1014, 0.25, 0.1776], ["K", "2e", 0.628, 0.25, 0.9444], ["Hg", "2e", 0.0857, 0.25, 0.6336], ["Hg", "2e", 0.613, 0.25, 0.4723], ["O", "2e", 0.3521, 0.25, 0.9184], ["O", "4f", 0.1384, 0.0471, 0.9331], ["S", "2e", 0.1905, 0.25, 0.8823], ["Cl", "2e", 0.3382, 0.25, 0.5325], ["Cl", "2e", 0.4793, 0.25, 0.2311], ["Cl", "2e", 0.7769, 0.25, 0.7085], ["Cl", "2e", 0.9185, 0.25, 0.391]], "relaxed_in": "r²SCAN", "starting_structure": "a calculated one from the Materials Project"}, "ground_state": {"method": "r²SCAN", "program": "dft", "energy_above_hull_meV_per_atom": 36, "magnetic_order": "none"}, "notes_on_the_results": {"notes": ["Without the coupling, neither edge is a threefold level that lies clear of the other bands, so no split-off energy is given."]}, "run_times": {"this_property": ["r²SCAN+SOC single point with band energies (24 atoms, 16 k-points, with a search for the band edges over many further k-points): 41 s on 16 vCPUs (AMD EPYC)."]}}